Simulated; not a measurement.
{"property": "core-level binding energies and their shifts (XPS)", "surface": "bare Ir(111)", "series": ["Core levels after adsorption of compounds of Hf on bare Ir(111), changing the ligands", "Core levels after adsorption of HfCp(NMe2)3 on the close-packed faces of bare metals, changing the metal"], "slab": "The slab was cut from the bulk crystal, with 4 atomic layers. The lowest 2 are held at the bulk's places. Here its cell has 64 Ir, Hf, 11 C, 23 H and 3 N in all, on 1.02 nm², which makes 0.98 of the added species per nm².", "definition": "A binding energy is the energy that takes one electron out of that atom's core shell, with the other electrons relaxed and the nuclei held, as in the main line of an X-ray photoelectron spectrum (XPS). It counts from the Fermi level. For a shift from a gas, the clean face's work function is added. A shift is this line less the other, so that a positive one is a higher binding energy. Its initial-state part is the change in the depth of the shell's Kohn–Sham level without a hole, and its final-state part is the rest, which is negative where the hole is better screened. Satellites, multiplets and vibrations are left out.", "method": "Plane-wave PAW DFT in VASP 6.6.1, in r²SCAN, RPBE and PBEsol, all on that one structure, with a cutoff of 450 eV, real-space projectors, Gaussian smearing of 0.15 eV, a shifted 3×3 mesh, and the Coulomb kernel cut off across the vacuum. The PAW files are Ir, Hf_sv_GW, C, H and N_GW. Each energy is the difference of two self-consistent total energies, with and without the hole (ΔSCF). The hole is spherical and has no spin, and the rest of the core is frozen. The runs have no spin. The electron goes to the Fermi level. Our own classical correction, for a charge and its mirror image with the calculated dipole, takes out the repulsion of the hole's periodic images. Charges are Bader's, from critic2, and count the hole's own. They're only a rough guide to a shift, since a hole makes its atom's basin swell, and the border between two atoms of one element moves easily. So a species' gain of Bader electrons overstates what the hole draws from the slab, most of all where its atom is bonded to the surface. A bond here is a distance within about 0.4 Å of the sum of two covalent radii.", "scale": "The calculation gives only differences, so each functional is made to match one measured line of each element, which no shift depends on: Hf 4f7/2 at 14.2 eV from the Fermi level in hafnium (as given by the X-Ray Data Booklet); N 1s at 405.52 eV in NH3 gas (as given by Jana and Herbert, 2023); C 1s at 290.84 eV in CH4 gas (as given by Wang and Chong, 2025); Ir 4f7/2 at 60.8 eV from the Fermi level in iridium (as given by the X-Ray Data Booklet).", "known_errors": "Our lab check was on faces of metals, clean and with atoms or small molecules. r²SCAN missed 19 measured shifts of the substrate's own top atoms by 0.07 eV on average, or 20% of their mean size (RPBE by 0.06 eV and PBEsol by 0.06 eV), and by 0.1 at most, and had the right sign in 15 of the 15 of 0.2 eV or more. It missed 34 binding energies by 0.20 eV on average, or 0.05% (RPBE by 0.26 eV and PBEsol by 0.27 eV), and by 0.7 at most. In a change of those from one species or surface to another it missed by 0.29 eV, or 23% of the changes' mean size. That met our own marks. It had no case like this one, with such a species on this sort of substrate, so these values' errors may be larger. A transition metal's own line in a compound is less sure: r²SCAN missed 6 measured shifts of Ti, Cr, Fe and Co between gases by 0.45 eV on average, or 18% (HSE06 by 0.30 eV). The scale of Hf is set in a metallic crystal, and carries over to other materials less well. On such scales r²SCAN's binding energies of gases were off from measurements by -0.1 to +0.1 eV for Sn, -1.2 to -0.3 eV for Ti, -1.1 to -0.3 eV for Cr, +0.3 to +0.4 eV for Fe and +0.2 to +0.9 eV for Co (at most 0.3%), and no other element was tested. A distance between such a line and another element's has that error too, and shifts between like compounds should be surer. On the molecules by which we chose the PAW files, r²SCAN's shifts differed on average from those of all-electron PySCF, whose whole core relaxes, by 0.04 eV for Hf (2%; 3 molecules; 0.25 eV in the final-state part alone), 0.04 eV for N (1%; 8 molecules; 0.02 eV in the final-state part alone) and 0.05 eV for C (1%; 10 molecules; 0.03 eV in the final-state part alone). No all-electron calculation has tested the frozen core of Ir. In tests on Al, Cu or Ru, a line moved by 0.02 eV on average and 0.07 at most with the holes twice as far apart, at the same coverage (6 holes, in PBEsol); by 0.01 eV on average and 0.02 at most with a finer k-mesh (6 holes, in PBEsol); by 0.04 eV on average and 0.14 at most with a cutoff of 600 eV and exact projectors (6 holes, in r²SCAN). At the top of a tall species the holes' distance moved one by 0.11 eV. No thicker slab of a metal was tested. No shift of a surface species from a free molecule was checked against measurements, and such a one also has the error of the face's vacuum level. The lines are for this coverage, and include the field of the species in the other cells. In three PBEsol tests outside metals, a quarter of the coverage moved a line by 0.14 to 0.37 eV, or 14 to 27% of the species' change to the vacuum level. A line also depends on its structure: bonds 0.02 Å shorter moved one molecule's Hf 4f by 0.22 eV.", "doubts_on_the_structure": ["It counts as whole, but has 4 Hf–C bonds stretched by over 18%, and so has gone part of the way to a reaction."], "substrate": {"about": "Its own lines are of a hole in a supercell of 64 atoms of the bulk crystal, at the slab's calculated lattice. The scales' crystals have lattices of their own, so even a pure metal's line can differ a little from the one that sets its scale.", "binding_energy_eV": {"Ir 4f7/2": {"r²SCAN": 60.81, "RPBE": 60.81, "PBEsol": 60.81}}, "clean_face's_work_function_eV": {"r²SCAN": 5.56, "RPBE": 5.35, "PBEsol": 5.64}, "work_function_with_the_species_in_r²SCAN_eV": 3.72}, "lines": [{"line": "Hf 4f7/2", "atom": "Hf1", "which_is": "Hf in HfCp(NMe2)3, bonded to 3 N and C, and to 2 Ir of the surface", "atoms_like_it_with_itself": 1, "bond_lengths_ang": {"N": [2.09, 2.28, 2.3], "C": [2.83], "surface Ir": [2.6, 2.76]}, "height_over_the_clean_face's_outermost_heavy_atom_ang": 2.3, "binding_energy_eV": {"r²SCAN": 15.18, "RPBE": 15.09, "PBEsol": 14.99}, "shifts": [{"from": "free HfCp(NMe2)3's Hf bonded to 3 N and 5 C", "eV": {"r²SCAN": 0.3, "RPBE": 0.21, "PBEsol": 0.47}, "initial-state_part_in_r²SCAN_eV": 2.68, "final-state_part_in_r²SCAN_eV": -2.38}], "in_r²SCAN": {"bader_charge_without_and_with_the_hole_e": [2.15, 1.9], "species'_gain_of_bader_electrons_with_the_hole": 1.09, "correction_for_the_hole's_images_already_included_eV": 0.0}}, {"line": "N 1s", "atom": "N2", "which_is": "N in HfCp(NMe2)3, bonded to 2 C and Hf, and to Ir of the surface", "atoms_like_it_with_itself": 2, "bond_lengths_ang": {"C": [1.46, 1.47], "Hf": [2.3], "surface Ir": [2.13]}, "height_over_the_clean_face's_outermost_heavy_atom_ang": 2.3, "binding_energy_eV": {"r²SCAN": 398.19, "RPBE": 398.26, "PBEsol": 398.41}, "shifts": [{"from": "free HfCp(NMe2)3's N bonded to 2 C and Hf (the mean of 3 such atoms, at 402.88 eV in r²SCAN, which lie from 402.71 to 402.98)", "eV": {"r²SCAN": 0.88, "RPBE": 0.79, "PBEsol": 0.98}, "initial-state_part_in_r²SCAN_eV": 3.21, "final-state_part_in_r²SCAN_eV": -2.33}], "in_r²SCAN": {"bader_charge_without_and_with_the_hole_e": [-1.15, -1.16], "species'_gain_of_bader_electrons_with_the_hole": 0.73, "range_of_the_like_atoms'_initial-state_shifts_from_this_one_eV": [0.0, 0.08], "correction_for_the_hole's_images_already_included_eV": -0.01}}, {"line": "C 1s", "atom": "C3", "which_is": "C in HfCp(NMe2)3, bonded to H and 2 C, and to Ir of the surface", "atoms_like_it_with_itself": 3, "bond_lengths_ang": {"H": [1.1], "C": [1.51, 1.51], "surface Ir": [2.1]}, "height_over_the_clean_face's_outermost_heavy_atom_ang": 2.0, "binding_energy_eV": {"r²SCAN": 283.61, "RPBE": 283.71, "PBEsol": 283.81}, "shifts": [{"from": "free HfCp(NMe2)3's C bonded to H, 2 C and Hf", "eV": {"r²SCAN": -0.75, "RPBE": -0.77, "PBEsol": -0.52}, "initial-state_part_in_r²SCAN_eV": 1.79, "final-state_part_in_r²SCAN_eV": -2.54}], "in_r²SCAN": {"bader_charge_without_and_with_the_hole_e": [-0.07, -1.02], "species'_gain_of_bader_electrons_with_the_hole": 0.95, "correction_for_the_hole's_images_already_included_eV": 0.0}}, {"line": "N 1s", "atom": "N4", "which_is": "N in HfCp(NMe2)3, bonded to 2 C and Hf", "atoms_like_it_with_itself": 1, "bond_lengths_ang": {"C": [1.44, 1.45], "Hf": [2.09]}, "height_over_the_clean_face's_outermost_heavy_atom_ang": 4.4, "doubt": "With a hole in every cell the work function is under 2 eV, so the species probably draws too many electrons. In one such test, putting the holes twice as far apart cut those by 30%, and the line by 0.11 eV. The hole draws much of an electron from the slab, although it lies over 4 Å above the surface. That state may be weak in a spectrum, whose main line would then lie higher.", "binding_energy_eV": {"r²SCAN": 397.59, "RPBE": 397.65, "PBEsol": 397.8}, "shifts": [{"from": "free HfCp(NMe2)3's N bonded to 2 C and Hf (the mean of 3 such atoms, at 402.88 eV in r²SCAN, which lie from 402.71 to 402.98)", "eV": {"RPBE": 0.18, "PBEsol": 0.36}, "initial-state_part_in_r²SCAN_eV": 1.84, "final-state_part_in_r²SCAN_eV": -1.57}], "in_r²SCAN": {"bader_charge_without_and_with_the_hole_e": [-1.29, -1.19], "species'_gain_of_bader_electrons_with_the_hole": 0.82, "correction_for_the_hole's_images_already_included_eV": -0.14}}, {"line": "C 1s", "atom": "C5", "which_is": "C in HfCp(NMe2)3, bonded to 3 H and N", "atoms_like_it_with_itself": 6, "bond_lengths_ang": {"H": [1.09, 1.1, 1.1], "N": [1.46]}, "height_over_the_clean_face's_outermost_heavy_atom_ang": 2.9, "binding_energy_eV": {"r²SCAN": 284.93, "RPBE": 284.94, "PBEsol": 284.9}, "shifts": [{"from": "free HfCp(NMe2)3's C bonded to 3 H and N", "eV": {"r²SCAN": -0.26, "RPBE": -0.38, "PBEsol": -0.19}, "initial-state_part_in_r²SCAN_eV": 1.89, "final-state_part_in_r²SCAN_eV": -2.15}], "in_r²SCAN": {"bader_charge_without_and_with_the_hole_e": [0.33, -0.79], "species'_gain_of_bader_electrons_with_the_hole": 0.62, "range_of_the_like_atoms'_initial-state_shifts_from_this_one_eV": [-0.07], "correction_for_the_hole's_images_already_included_eV": -0.02}}, {"line": "C 1s", "atom": "C6", "which_is": "C in HfCp(NMe2)3, bonded to H, 2 C and Hf", "atoms_like_it_with_itself": 1, "bond_lengths_ang": {"H": [1.09], "C": [1.36, 1.47], "Hf": [2.83]}, "height_over_the_clean_face's_outermost_heavy_atom_ang": 3.0, "binding_energy_eV": {"r²SCAN": 283.66, "RPBE": 283.67, "PBEsol": 283.78}, "shifts": [{"from": "free HfCp(NMe2)3's C bonded to H, 2 C and Hf", "eV": {"r²SCAN": -0.74, "RPBE": -0.84, "PBEsol": -0.59}, "initial-state_part_in_r²SCAN_eV": 1.77, "final-state_part_in_r²SCAN_eV": -2.51}], "in_r²SCAN": {"bader_charge_without_and_with_the_hole_e": [-0.14, -1.3], "species'_gain_of_bader_electrons_with_the_hole": 0.86, "correction_for_the_hole's_images_already_included_eV": -0.01}}, {"line": "C 1s", "atom": "C7", "which_is": "C in HfCp(NMe2)3, bonded to H and 2 C", "atoms_like_it_with_itself": 1, "bond_lengths_ang": {"H": [1.08], "C": [1.36, 1.46]}, "height_over_the_clean_face's_outermost_heavy_atom_ang": 2.9, "binding_energy_eV": {"r²SCAN": 283.78, "RPBE": 283.76, "PBEsol": 283.87}, "shifts": [{"from": "free HfCp(NMe2)3's C bonded to H, 2 C and Hf", "eV": {"r²SCAN": -0.57, "RPBE": -0.7, "PBEsol": -0.45}, "initial-state_part_in_r²SCAN_eV": 2.01, "final-state_part_in_r²SCAN_eV": -2.58}], "in_r²SCAN": {"bader_charge_without_and_with_the_hole_e": [-0.09, -1.26], "species'_gain_of_bader_electrons_with_the_hole": 0.87, "correction_for_the_hole's_images_already_included_eV": -0.01}}, {"line": "Ir 4f7/2", "atom": "Ir8", "which_is": "surface Ir bonded to 9 Ir, and to N of the species", "atoms_like_it_with_itself": 2, "bond_lengths_ang": {"Ir": "2.69 to 2.82", "species N": [2.15]}, "height_over_the_clean_face's_outermost_heavy_atom_ang": 0.2, "binding_energy_eV": {"r²SCAN": 60.67, "RPBE": 60.67, "PBEsol": 60.67}, "shifts": [{"from": "the substrate's own line", "eV": {"r²SCAN": -0.13, "RPBE": -0.14, "PBEsol": -0.14}, "initial-state_part_in_r²SCAN_eV": -0.24, "final-state_part_in_r²SCAN_eV": 0.11}], "in_r²SCAN": {"bader_charge_without_and_with_the_hole_e": [0.09, -0.06], "correction_for_the_hole's_images_already_included_eV": 0.0}}, {"line": "Ir 4f7/2", "atom": "Ir9", "which_is": "surface Ir bonded to 9 Ir, and to Hf of the species", "atoms_like_it_with_itself": 2, "bond_lengths_ang": {"Ir": "2.63 to 2.83", "species Hf": [2.76]}, "height_over_the_clean_face's_outermost_heavy_atom_ang": 0.1, "binding_energy_eV": {"r²SCAN": 60.29, "RPBE": 60.3, "PBEsol": 60.3}, "shifts": [{"from": "the substrate's own line", "eV": {"r²SCAN": -0.52, "RPBE": -0.51, "PBEsol": -0.5}, "initial-state_part_in_r²SCAN_eV": -0.64, "final-state_part_in_r²SCAN_eV": 0.12}], "in_r²SCAN": {"bader_charge_without_and_with_the_hole_e": [-0.35, -0.48], "correction_for_the_hole's_images_already_included_eV": 0.0}}, {"line": "Ir 4f7/2", "atom": "Ir10", "which_is": "surface Ir bonded to 9 Ir, and to C of the species", "atoms_like_it_with_itself": 3, "bond_lengths_ang": {"Ir": "2.69 to 2.81", "species C": [2.2]}, "height_over_the_clean_face's_outermost_heavy_atom_ang": 0.1, "binding_energy_eV": {"r²SCAN": 60.47, "RPBE": 60.49, "PBEsol": 60.49}, "shifts": [{"from": "the substrate's own line", "eV": {"r²SCAN": -0.34, "RPBE": -0.32, "PBEsol": -0.32}, "initial-state_part_in_r²SCAN_eV": -0.44, "final-state_part_in_r²SCAN_eV": 0.1}], "in_r²SCAN": {"bader_charge_without_and_with_the_hole_e": [0.04, -0.13], "correction_for_the_hole's_images_already_included_eV": 0.0}}], "agreement_of_the_functionals": {"shifts_whose_sign_they_agree_on": 10, "shifts_whose_sign_they_disagree_on": 0, "their_mean_span": "0.16 eV, or 34% of the shifts' mean size"}, "clean_face's_top_atoms'_binding_energies_in_r²SCAN_eV": ["Ir bonded to 9 Ir, 0.0 Å deep: 60.34", "Ir bonded to 12 Ir, 2.2 Å deep: 60.96"], "structure": {"about": "In Å, with z along the outward normal. The atoms with lines are numbered, and the rest of the species and the slab's nearest atoms follow.", "cell_ang": [[10.844, 0.0, 0.0], [-5.422, 9.391, 0.0], [0.0, 0.0, 23.0]], "atoms": ["Hf1 0.00 0.00 0.00", "N2 2.10 -0.93 -0.03", "C3 -3.79 -3.08 -0.26", "N4 0.13 0.02 2.08", "C5 3.22 -0.21 0.58", "C6 -2.30 -1.50 0.69", "C7 -1.63 -2.69 0.65", "Ir8 -1.81 1.37 -2.12", "Ir9 0.91 1.33 -2.24", "Ir10 -3.21 -1.03 -2.19", "C -2.40 -3.66 -0.13", "C -3.54 -1.60 -0.09", "H -4.54 -3.51 0.41", "H -2.30 -4.71 0.14", "H -0.68 -2.92 1.12", "H -2.02 -0.63 1.28", "H -4.39 -1.02 0.26", "C 2.06 -2.26 0.62", "H 4.17 -0.70 0.33", "H 3.26 0.82 0.22", "H 3.10 -0.21 1.67", "H 1.26 -2.87 0.18", "H 3.00 -2.79 0.45", "H 1.89 -2.13 1.69", "C 0.95 1.15 2.46", "C -0.30 -0.70 3.25", "H 1.33 1.69 1.57", "H 0.40 1.89 3.06", "H 1.84 0.86 3.04", "H -0.89 -0.06 3.94", "H -0.92 -1.56 2.99", "H 0.56 -1.07 3.84", "C -2.89 1.56 0.71", "N -1.60 1.63 0.01", "C -1.00 2.89 0.47", "H -3.44 2.49 0.55", "H -3.50 0.75 0.34", "H -2.71 1.44 1.79", "H 0.01 3.04 0.08", "H -0.95 2.88 1.57", "H -1.62 3.75 0.18", "Ir -4.52 -3.41 -2.21", "Ir 2.24 -1.05 -2.15", "Ir -1.79 -3.46 -2.22", "Ir -0.45 3.68 -2.34", "Ir -4.53 5.97 -2.32", "Ir -0.51 -1.12 -2.30", "Ir 3.60 1.31 -2.32", "Ir 2.24 3.59 -2.33", "Ir -4.55 1.30 -2.31", "Ir -3.19 3.66 -2.31", "Ir -5.91 -1.05 -2.32", "Ir -0.45 2.06 -4.46", "Ir -4.51 -0.28 -4.46", "Ir 0.89 -0.28 -4.44", "Ir -1.82 -0.27 -4.42", "Ir 2.26 2.07 -4.50", "Ir -3.16 -2.61 -4.44", "Ir -3.14 2.06 -4.45", "Ir -1.81 5.98 -2.31", "Ir -5.87 3.62 -2.31"]}, "run_times": ["the ground state of a slab in VASP, in PBEsol and then RPBE and then r²SCAN (102 atoms): 5,161 s on 16 vCPUs (AMD EPYC).", "a core hole of a slab in VASP, in PBEsol and then RPBE and then r²SCAN, 10 runs (102 atoms): 2,573 to 4,549 s each on 16 vCPUs (AMD EPYC, Intel Xeon)."]}